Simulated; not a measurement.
{"material": "amorphous SiO₂/largely crystalline HfO₂ with an oxide layer of 50% Sc and 50% Y", "family": "dipole layers between amorphous silica and largely crystalline hafnia", "design": {"dopant": "Y", "codopant": "Sc", "share": 50}, "added_cations_1e14_per_cm2": {"Sc": 3.63, "Y": 3.63}, "method": "Learned potentials made this structure. NEP89 quenched the two films, and PET-MAD relaxed them, and then, with every mass set to 25 u, melted the middle of the stack at 5000 K, held it at 3200 K for 4.5 ps, cooled it to 1400 K in 9 ps and then to 100 K, and relaxed it. r²SCAN at 500 eV (PAW, Γ point, dipole correction) then relaxed it for up to 12 steps, towards 0.12 eV/Å. Atoms tagged 0 stayed where the potentials put them, and those tagged 2 moved as one body. The undoped stacks' and crystalline oxides' values were calculated beforehand in the DFT code, with the same PAW files. A threshold shift is the vacuum step of a blank, which is the same stack with a layer of HfO₂, less this stack's.", "check_against_measurements": "This method missed its check: for six elements, differences between mean shifts were 0.32 V off, where 0.25 was allowed and predicting no change gives 0.44. That supports a large change's direction, and not its size. The other quantities are unchecked. Measured with Sc alone, in other stacks: −0.05 V for a whole film of its oxide, with fixed charge taken out (Adachi et al., ECS Transactions 11(4), 157, 2007). Measured with Y alone, in other stacks: −0.14 V for 0.1 nm of its oxide, and −0.22 V for 0.7 nm (Zheng et al., IEEE Transactions on Electron Devices, 2022).", "limits": "There is no silicon channel, gate metal or fixed charge, and the layer was put at the interface by hand. The potentials have no explicit long-range electrostatics. PET-MAD's energies favour large dipoles more than r²SCAN's do, so it probably exaggerates differences between layers. The slab's free faces can set its gap. The melt's height is fixed by an assumed volume for each oxide, which the added thickness mostly repeats.", "note": "This is one small glass. Its step scatters from glass to glass by 0.6 to 1.2 V, depending on the layer, so only the mean of many is a prediction. A state's shares are as the DFT code divides it among the atoms, and another division would give other shares.", "zero_of_the_shifts": "The blank only adds HfO₂ to HfO₂, which should shift nothing, yet its vacuum step lies 0.26 ± 0.05 V from that of the stack with no layer, for an unknown cause. So the zero of these shifts is unsure by about that much, and those from the blank were mostly more negative than the measured ones.", "threshold_shift_of_all_cells_V": {"mean": -0.287, "standard_error": 0.081, "cells": 128, "mean_from_the_stack_with_no_layer": -0.023}, "r2SCAN": {"vacuum_step_hafnia_less_silica_eV": -0.34, "slab_gap_eV": 4.342, "highest_filled_state_shares": {"O": 0.96, "Si": 0.0, "Hf": 0.04, "Sc": 0.0, "Y": 0.0}, "lowest_empty_state_shares": {"O": 0.4, "Si": 0.01, "Hf": 0.42, "Sc": 0.15, "Y": 0.01}, "threshold_shift_V": -1.587, "largest_force_left_eV_per_angstrom": 0.065, "dopants": {"Sc": {"effective_coordination_number": 4.92, "oxygen_bond_angstrom": 2.091, "share_of_its_oxygens_on_Si": 0.26, "share_of_its_oxygens_on_Hf": 0.68}, "Y": {"effective_coordination_number": 4.9, "oxygen_bond_angstrom": 2.236, "share_of_its_oxygens_on_Si": 0.52, "share_of_its_oxygens_on_Hf": 0.52}}, "Si_O_Si_bridges": 40, "oxygens_on_one_Si": 16, "O_O_bonds": 0}, "structure_from_the_learned_potentials": {"cell_angstrom": [10.5, 10.5, 29.0], "elements": "O O O O Si O O Si Si Si O O Si O O O O Si Si O O O O O Si Si O Si O O O O O Si Si Si O Si Si Si Si O O O O O O Si O O O O O O O O O O Si Si Si O O Si O O Si O O O Si O O O O O Hf O O Hf O O O O Hf O O O O O O O Hf O Hf O Hf O O Hf O O Hf Hf Hf Hf O Hf Hf O O Hf O O Hf O O O O O O Hf Hf O Hf O O O O O Hf Hf Hf O O Hf O Hf O O Hf O O O O O O O O O O O Sc Sc Sc O O Y Y Sc Y O O Y", "tags": "10110100000110001001000101100101011111111000110110010101111011101001000121111222212212211111221112221112111221121212212121112112121222221221122211111111111111111111", "positions_angstrom": [[2.322, 6.748, 10.269], [8.428, 9.501, 7.417], [1.126, 2.632, 9.69], [0.112, 4.134, 16.561], [6.46, 1.243, 5.94], [6.068, 2.571, 14.63], [7.334, 5.438, 5.657], [0.918, 10.482, 6.454], [5.293, 10.36, 8.185], [8.407, 6.592, 6.116], [3.147, 2.494, 6.023], [6.981, 0.659, 16.857], [5.91, 8.907, 10.572], [2.041, 4.934, 5.993], [6.105, 4.55, 7.907], [6.341, 0.931, 7.533], [5.304, 10.208, 9.79], [0.314, 2.493, 8.267], [7.405, 8.448, 8.112], [1.693, 10.194, 10.004], [0.814, 1.424, 7.177], [8.409, 8.034, 5.285], [5.873, 8.886, 7.724], [4.552, 5.277, 10.046], [0.693, 5.272, 6.861], [3.188, 9.2, 13.766], [4.448, 8.356, 14.254], [3.574, 0.929, 6.068], [9.287, 2.164, 8.66], [5.463, 2.907, 9.85], [3.861, 0.274, 7.544], [2.904, 9.518, 12.221], [2.281, 0.068, 5.556], [0.476, 9.567, 9.175], [0.43, 7.653, 14.851], [7.512, 2.74, 13.771], [3.778, 6.49, 12.371], [0.833, 6.584, 9.685], [8.934, 1.266, 9.965], [4.275, 5.578, 13.635], [1.572, 10.259, 11.636], [7.872, 6.982, 7.608], [10.147, 10.115, 5.506], [5.003, 0.852, 5.27], [6.536, 8.964, 12.053], [0.084, 8.058, 9.573], [0.218, 3.897, 7.526], [6.235, 2.117, 11.092], [1.735, 1.383, 11.997], [9.927, 5.966, 6.09], [1.153, 6.205, 8.089], [4.783, 7.793, 10.385], [7.592, 0.254, 5.28], [0.253, 9.487, 12.089], [3.555, 4.084, 8.034], [7.386, 1.198, 10.318], [0.26, 6.208, 14.154], [8.433, 4.097, 14.187], [0.696, 2.514, 11.309], [6.264, 4.364, 6.275], [3.843, 6.53, 10.764], [9.567, 10.28, 9.625], [10.248, 6.074, 10.806], [4.898, 4.13, 8.947], [8.351, 1.432, 14.166], [6.743, 2.852, 5.825], [3.355, 4.049, 6.408], [8.185, 0.647, 20.111], [0.94, 9.397, 7.658], [4.732, 4.597, 5.72], [8.635, 9.6, 5.807], [7.354, 8.466, 9.753], [4.651, 9.472, 21.914], [5.831, 9.332, 18.738], [7.118, 3.015, 12.172], [6.669, 4.576, 16.502], [7.728, 5.966, 19.525], [7.42, 0.725, 23.674], [2.122, 9.47, 21.708], [0.88, 2.472, 23.296], [7.419, 7.728, 23.686], [5.859, 5.872, 19.062], [7.419, 4.221, 23.68], [4.976, 4.226, 23.723], [2.405, 5.94, 19.598], [4.976, 7.72, 23.725], [4.655, 2.474, 21.909], [0.569, 6.194, 19.156], [0.315, 0.718, 16.434], [8.503, 4.278, 20.087], [3.345, 4.169, 19.926], [3.341, 7.683, 20.028], [6.124, 2.473, 23.303], [9.898, 9.471, 21.917], [5.201, 5.626, 17.267], [5.961, 2.595, 18.85], [3.862, 2.472, 18.859], [4.978, 0.724, 23.725], [7.371, 5.981, 21.725], [6.123, 9.472, 23.306], [8.273, 6.938, 12.873], [0.857, 7.399, 16.457], [7.614, 9.436, 19.416], [0.874, 5.973, 23.299], [7.967, 2.477, 19.429], [10.168, 7.698, 18.142], [0.851, 9.047, 19.023], [3.536, 7.722, 22.194], [6.119, 5.973, 23.306], [2.436, 2.466, 15.094], [3.428, 0.763, 19.912], [8.784, 7.724, 22.208], [8.335, 2.866, 17.331], [7.369, 9.474, 21.721], [6.119, 2.479, 16.691], [4.653, 5.974, 21.906], [10.232, 4.226, 23.727], [5.175, 1.301, 11.93], [2.173, 7.726, 23.672], [8.772, 9.16, 17.805], [9.9, 5.976, 21.913], [0.011, 2.35, 17.502], [2.677, 9.452, 19.392], [3.091, 9.358, 17.332], [3.539, 4.224, 22.191], [2.057, 2.428, 17.805], [1.952, 8.318, 14.478], [2.126, 2.475, 21.708], [4.437, 1.196, 17.053], [2.173, 4.219, 23.665], [3.129, 7.623, 16.212], [3.541, 0.723, 22.191], [8.787, 4.224, 22.206], [10.233, 0.724, 23.726], [9.902, 2.476, 21.913], [0.878, 9.47, 23.298], [5.048, 7.545, 16.693], [8.79, 0.724, 22.203], [2.173, 0.72, 23.662], [9.75, 8.669, 14.728], [6.574, 7.809, 13.766], [2.123, 5.979, 21.712], [10.23, 7.721, 23.73], [7.375, 2.478, 21.719], [0.562, 3.819, 12.19], [9.952, 2.178, 19.28], [4.002, 4.084, 13.226], [8.611, 7.718, 20.016], [6.937, 8.987, 15.26], [8.649, 6.194, 17.722], [3.03, 6.089, 17.618], [4.29, 3.785, 17.151], [2.431, 0.895, 16.256], [5.549, 9.742, 16.841], [9.717, 5.206, 12.804], [3.391, 5.882, 15.026], [9.741, 1.782, 11.253], [9.129, 8.229, 11.411], [8.725, 10.365, 15.632], [8.672, 4.652, 16.249], [2.258, 4.256, 16.098], [3.262, 0.092, 14.563], [5.784, 6.01, 14.026], [3.898, 2.031, 13.456]]}, "structure_after_r2SCAN": {"cell_angstrom": [10.5, 10.5, 29.0], "elements": "O O O O Si O O Si Si Si O O Si O O O O Si Si O O O O O Si Si O Si O O O O O Si Si Si O Si Si Si Si O O O O O O Si O O O O O O O O O O Si Si Si O O Si O O Si O O O Si O O O O O Hf O O Hf O O O O Hf O O O O O O O Hf O Hf O Hf O O Hf O O Hf Hf Hf Hf O Hf Hf O O Hf O O Hf O O O O O O Hf Hf O Hf O O O O O Hf Hf Hf O O Hf O Hf O O Hf O O O O O O O O O O O Sc Sc Sc O O Y Y Sc Y O O Y", "tags": "10110100000110001001000101100101011111111000110110010101111011101001000121111222212212211111221112221112111221121212212121112112121222221221122211111111111111111111", "positions_angstrom": [[2.381, 6.809, 10.211], [8.428, 9.501, 7.417], [1.165, 2.612, 9.657], [0.348, 4.043, 16.404], [6.46, 1.243, 5.94], [6.23, 2.514, 14.495], [7.334, 5.438, 5.657], [0.918, 10.482, 6.454], [5.293, 10.36, 8.185], [8.407, 6.592, 6.116], [3.147, 2.494, 6.023], [7.174, 0.565, 16.722], [5.972, 8.917, 10.569], [2.041, 4.934, 5.993], [6.105, 4.55, 7.907], [6.341, 0.931, 7.533], [5.321, 10.196, 9.784], [0.314, 2.493, 8.267], [7.405, 8.448, 8.112], [1.784, 10.188, 9.94], [0.814, 1.424, 7.177], [8.409, 8.034, 5.285], [5.873, 8.886, 7.724], [4.571, 5.271, 10.034], [0.693, 5.272, 6.861], [3.338, 9.134, 13.644], [4.591, 8.272, 14.118], [3.574, 0.929, 6.068], [9.287, 2.164, 8.66], [5.477, 2.888, 9.817], [3.861, 0.274, 7.544], [3.055, 9.499, 12.107], [2.281, 0.068, 5.556], [0.523, 9.561, 9.182], [0.594, 7.598, 14.714], [7.664, 2.665, 13.628], [3.81, 6.457, 12.313], [0.878, 6.592, 9.675], [8.982, 1.252, 9.96], [4.362, 5.501, 13.515], [1.709, 10.253, 11.571], [7.872, 6.982, 7.608], [10.147, 10.115, 5.506], [5.003, 0.852, 5.27], [6.618, 8.958, 12.04], [0.121, 8.06, 9.594], [0.218, 3.897, 7.526], [6.299, 2.093, 11.02], [1.834, 1.367, 11.938], [9.927, 5.966, 6.09], [1.153, 6.205, 8.089], [4.878, 7.772, 10.366], [7.592, 0.254, 5.28], [0.396, 9.489, 12.04], [3.555, 4.084, 8.034], [7.429, 1.15, 10.259], [0.372, 6.159, 14.034], [8.592, 4.004, 14.047], [0.772, 2.484, 11.28], [6.264, 4.364, 6.275], [3.887, 6.548, 10.72], [9.623, 10.276, 9.624], [10.316, 6.044, 10.778], [4.898, 4.13, 8.947], [8.481, 1.336, 13.992], [6.743, 2.852, 5.825], [3.355, 4.049, 6.408], [8.48, 0.474, 19.908], [0.94, 9.397, 7.658], [4.732, 4.597, 5.72], [8.635, 9.6, 5.807], [7.407, 8.484, 9.746], [4.987, 9.301, 21.721], [6.055, 9.206, 18.596], [7.22, 2.997, 12.052], [6.916, 4.482, 16.39], [8.008, 5.805, 19.348], [7.756, 0.554, 23.481], [2.458, 9.299, 21.515], [1.216, 2.301, 23.103], [7.755, 7.557, 23.492], [6.14, 5.809, 18.9], [7.755, 4.05, 23.487], [5.312, 4.055, 23.529], [2.655, 5.792, 19.433], [5.312, 7.549, 23.532], [4.991, 2.303, 21.716], [0.827, 6.059, 18.986], [0.514, 0.59, 16.304], [8.768, 4.111, 19.896], [3.637, 4.041, 19.748], [3.62, 7.521, 19.839], [6.46, 2.302, 23.11], [10.234, 9.3, 21.724], [5.438, 5.534, 17.13], [6.208, 2.479, 18.704], [4.11, 2.331, 18.711], [5.314, 0.554, 23.532], [7.707, 5.81, 21.532], [6.459, 9.301, 23.113], [8.346, 6.887, 12.796], [1.042, 7.342, 16.308], [7.843, 9.275, 19.262], [1.21, 5.802, 23.106], [8.219, 2.309, 19.253], [10.401, 7.587, 18.024], [1.117, 8.929, 18.868], [3.872, 7.551, 22.001], [6.455, 5.802, 23.113], [2.589, 2.338, 15.006], [3.727, 0.605, 19.743], [9.12, 7.553, 22.014], [8.582, 2.73, 17.137], [7.705, 9.303, 21.528], [6.338, 2.393, 16.556], [4.989, 5.803, 21.713], [10.568, 4.055, 23.534], [5.29, 1.233, 11.87], [2.509, 7.555, 23.479], [8.99, 9.026, 17.64], [10.236, 5.805, 21.72], [0.241, 2.248, 17.337], [2.943, 9.302, 19.267], [3.332, 9.264, 17.184], [3.875, 4.053, 21.998], [2.287, 2.311, 17.68], [2.11, 8.249, 14.331], [2.462, 2.304, 21.515], [4.65, 1.108, 16.915], [2.509, 4.048, 23.472], [3.311, 7.528, 16.073], [3.877, 0.552, 21.998], [9.123, 4.054, 22.013], [10.569, 0.553, 23.532], [10.238, 2.305, 21.72], [1.214, 9.299, 23.105], [5.252, 7.428, 16.506], [9.126, 0.553, 22.01], [2.509, 0.549, 23.469], [9.923, 8.624, 14.543], [6.659, 7.728, 13.701], [2.459, 5.808, 21.519], [10.566, 7.55, 23.536], [7.711, 2.307, 21.526], [0.671, 3.8, 12.136], [10.205, 2.048, 19.112], [4.078, 4.012, 13.093], [8.91, 7.561, 19.827], [7.112, 8.903, 15.16], [8.914, 6.066, 17.55], [3.267, 5.988, 17.459], [4.534, 3.684, 17.0], [2.624, 0.762, 16.171], [5.733, 9.641, 16.716], [9.801, 5.177, 12.7], [3.482, 5.813, 14.883], [9.802, 1.776, 11.237], [9.211, 8.275, 11.457], [8.915, 10.296, 15.512], [8.919, 4.547, 16.101], [2.478, 4.147, 15.978], [3.461, -0.001, 14.466], [5.879, 5.902, 13.901], [4.077, 1.97, 13.423]]}, "run_times": ["melt and quench of 2 cells with the learned potential PET-MAD, 64 runs (164 atoms): 2,066 to 5,312 s each on 4 vCPUs (AMD EPYC, Intel Xeon).", "r²SCAN relaxation, 128 runs (164 atoms): 88 to 698 s each on 16 vCPUs (AMD EPYC, Intel Xeon).", "HSE06 single point, 4 runs (164 atoms): 453 to 908 s each on 16 vCPUs (AMD EPYC, Intel Xeon)."]}